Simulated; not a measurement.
{"formula": "InBi", "space_group": "P4/nmm", "property": "optical response and colour of a metal", "method": {"name": "r²SCAN+rVV10", "program": "dft", "known_error": "In our tests on 21 metals, its reflectance near 633 nm missed the measured one by 4 percentage points in the median, but by 19 to 28 in copper, TiN and AuAl₂, and in an earlier test by 38 in VN."}, "notes": ["The spectrum is that of independent particles, without local fields or spin–orbit coupling. The free electrons' damping isn't calculated, but taken as 0.1 eV. The transitions between bands are smeared by 0.1 eV, and their lifetimes, which would smooth peaks and dips, are left out.", "A reflectance is a flat surface's at normal incidence, and the colour is that of its mirror reflection in daylight. They and ε are means over polarisations. The film is free-standing and has that mean ε, and the sunlight is AM1.5G. The sphere is far smaller than the wavelength, and a value for a range is a mean over photon energy. The dip is the lowest clear local minimum from 390 to 750 nm, and its place is only rough.", "Local fields would change ε most for light polarised perpendicular to its layers.", "The lowest plasmon is taken as the first energy at which ε₁ rises through zero with an ε₂ under 2, or under 5 if that zero is sharp. The strongest peak of energy loss can lie far higher. Over 8 eV ε₁ often grazes zero, so the plasmon can be many eV wide, and another zero could have counted. Its energy hasn't been tested against measurement.", "The remaining notes are on the crystal's structure and ground state.", "A real form can lie above another if it is made at high pressure or temperature. DFT can also misrank two forms, as r²SCAN puts rutile above anatase, and hcp Co above bcc."], "caution": "The crystal's structure or ground state is in some doubt; see the notes after the results.", "structure": {"origin_choice": 2, "cell": {"a": 4.863, "c": 5.157}, "sites": [["In", "2a", 0.75, 0.25, 0], ["Bi", "2c", 0.25, 0.25, 0.3667]], "relaxed_in": "r²SCAN+rVV10", "starting_structure": "a measured one from the Crystallography Open Database"}, "values": {"unscreened_plasma_energy_of_free_electrons_eV": 3.61, "least_unscreened_plasma_energy_over_polarisations_eV": 2.92, "polarisation_of_plasmon_and_onset": "across c", "lowest_plasmon_eV": 11.62, "interband_onset_eV": null, "reflectance_percent": {"450 nm": 61, "550 nm": 73, "633 nm": 75, "650 nm": 74}, "permittivity_at_633_nm": {"ε1": -24, "ε2": 48}, "dip_in_reflectance": {"wavelength_nm": 410, "reflectance_percent": 54}, "interband_ε2": {"0.5 eV": 47, "0.75 eV": 39, "1 eV": 35, "1.25 eV": 41, "1.5 eV": 49, "2 eV": 42, "3 eV": 15, "5 eV": 5.6}, "plasmonic_quality_−ε1/ε2_at_633_nm": 0.5, "colour_CIELAB": {"L*": 88, "a*": -1, "b*": 10, "C*": 10}, "sunlight_absorbed_by_an_opaque_piece_percent": 34, "daylight_through_a_10_nm_film_percent": 14, "width_of_hyperbolic_range_eV": 0.0, "absorption_of_a_small_sphere_in_water_um2_per_um3": {"400 to 700 nm": 12, "700 to 1350 nm": 2.5}, "mean_interband_ε2_from_800_to_2500_nm": 41}, "ground_state": {"method": "r²SCAN+rVV10", "program": "dft", "energy_above_hull_meV_per_atom": 12, "magnetic_order": "none"}, "notes_on_the_results": {"notes": ["The free electrons' plasma energy is 3.61 eV (3.9 across c and 2.9 along c). The plasmon is given for light polarised across c, where the crystal conducts best. That polarisation's ε₁ first rises through zero at 0.78 eV, but with an ε₂ of 50 that is too damped to count as a plasmon. The lowest zero that is sharp, or has little loss, is the plasmon at 11.62 eV.", "Up to 8 eV, the mean ε₂ of the transitions between bands has a local peak of 60 at 1.8 eV. For light polarised across c, the ε₂ of the transitions between bands is already over 1 at 0.3 eV, the lowest energy that is looked at, so no onset is given. A clear window, in which it stays under 1 just above the plasmon, is looked for only where the plasmon lies under 5 eV.", "The absorption of a small sphere of it in water has no strong, clear peak between 0.5 and 5 eV, but rises to 65 μm² per μm³ by 5 eV. The sphere's plasmon needs ε₁ near −3.5 and a small ε₂.", "From 0.47 eV to 0.78 eV, ε₁ is negative for one polarisation and positive for another, and that is the widest of several such stretches. But to count as hyperbolic it has to be larger in size than ε₂ in both, and no such range is 0.05 eV wide. Within that stretch it comes nearest at 0.50 eV, where ε is −14 + 73i across c and 5.3 + 24i along c.", "The remaining notes are on the crystal's structure and ground state.", "Its cell's c ends 8% longer than in the measured structure from which it began, which is beyond the usual error.", "The crystal lies 12 meV per atom above another structure of this formula, one from the Materials Project in space group F-43m.", "Spin–orbit coupling takes the ground state's density of states at the Fermi level from 0.23 to 0.16 per eV per atom."]}, "run_times": {"this_property": ["r²SCAN+rVV10 single point with independent-particle optics (4 atoms, 490 k-points, 34 empty bands): 5.2 min on 4 vCPUs (AMD EPYC)."]}}